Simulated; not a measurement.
{"formula": "Ti7Ni6", "space_group": "R-3m", "property": "magnetic moments under pressure", "method": {"name": "r²SCAN, from cells of slightly less and more volume with the shape and atoms relaxed, at 0 K", "program": "dft", "known_error": "In our tests of r²SCAN on three strongly magnetic metals, the net moment's fall with pressure was within 12% of the measured one in two of them, but three times too small in YFe₂, and in 29 crystals whose d ln m/d ln V was 1 or more, another meta-GGA found no magnetic order in half, and typically differed by a factor of two in the rest."}, "notes": ["The remaining notes are on the crystal's structure and ground state.", "r²SCAN can give a metal moments that are too large, or that the real one lacks, and can choose the wrong order."], "caution": "The crystal's structure or ground state is in some doubt; see the notes after the results.", "values": {"log_moment_slope_with_log_volume": 3.37, "hydrostatic_bulk_modulus_GPa": 164}, "structure": {"cell": {"a": 4.842, "c": 25.944}, "sites": [["Ti", "3a", 0, 0, 0], ["Ti", "6c", 0, 0, 0.166], ["Ti", "6c", 0, 0, 0.3442], ["Ti", "6c", 0, 0, 0.4495], ["Ni", "18h", 0.1639, 0.8361, 0.7442]], "relaxed_in": "r²SCAN", "starting_structure": "a calculated one from the Open Quantum Materials Database"}, "ground_state": {"method": "r²SCAN", "program": "dft", "energy_above_hull_meV_per_atom": 23, "magnetic_order": "ferromagnetic", "kind_of_order_is_decided_in_this_method": false}, "notes_on_the_results": {"notes": ["With 2% less and more volume (steps of 0.02 in ln V), and the shape and atoms relaxed, in the same magnetic order, the pressure changes by +3.41 and −3.14 GPa, which is a bulk modulus of 164 GPa. Each 1% of volume changes a by 0.32% and c by 0.35%.", "The integral of the spin density's size, which is 0.25 μB per atom, changes by −6.80% when squeezed and by +6.70% when stretched, so d ln m/d ln V is 3.37. The net moment changes by −0.200 and +0.187 μB per formula unit.", "The remaining notes are on the crystal's structure and ground state.", "The magnetic order is undecided, since the lowest states are too close to rank with confidence."]}, "run_times": {"this_property": ["r²SCAN relaxation in a fixed cell, 7 runs (13 atoms, 500 k-points, spin-polarised): from 22 s (2 steps) to 77 s (3 steps) on 16 vCPUs, summing to 5.8 min."]}}